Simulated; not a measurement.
{"fragment": "Rh(CH2CHCH2)3", "formula": "RhC9H15", "covered_by": "H*, 8 in the cell, or 5.1 a nm²", "face": "Rh(111)", "about": "Part of a network of reactions for the thermal atomic layer deposition of Rh on itself. The slab was cut from the crystal at rev-vdW-DF2's lattice (a = 3.811 Å), and is 6.6 Å thick, with its lowest 50% of atoms held. In rev-vdW-DF2's tests of this slab with Cl, CO and an adatom, a finer k-mesh than the energies' moved an energy of adsorption by up to 0.01 eV (0.6%), a wider cell (where the site was the same) by 0.04 eV (2.1%), and more held layers by 0.06 eV (3.0%), where the percentages are of those energies' mean size. The clean slab has no moment in rev-vdW-DF2, but r²SCAN+rVV10 has a magnetic state that is 3 meV an atom lower, which isn't used.", "method": "Plane-wave PAW DFT in our DFT code. rev-vdW-DF2 made the structures and vibrations, from starts that learned potentials proposed, and r²SCAN+rVV10, optB88-vdW and RPBE are single points on those structures. optB88-vdW is close kin to rev-vdW-DF2, so their agreement shows little. RPBE has no dispersion, so it binds large fragments too weakly, to the slab and to each other. A star marks what is adsorbed. Energies are electronic, with no zero-point energy unless they say so. PET-MAD ran with D3 dispersion. The slab is Rh100, with its lowest 50 atoms held, in a cell of 1.57 nm² by 27.5 Å, with a dipole correction. Its k-mesh is 2×2 shifted for structures and 3×3 for energies, which are extrapolated from a Gaussian smearing of 0.2 eV. Each energy had a search for lower electronic states. rev-vdW-DF2's also tested for a magnet, and the other methods have spin only where it found one. In a bond or a structure the slab's atoms are marked (s) and the layer's (l), and z is from the slab's highest atom under the layer alone. Atoms count as bonded within 1.22 times the sum of their covalent radii plus 0.1 Å, and hollows of different stacking aren't told apart. Wavenumbers are with the slab held still, so by the reduced mass the stretch of a bond to one of its atoms is too low, by up to about half where that atom is much the lighter. The layer is held still too, so the stretch of a heavy atom's bond to one of its light atoms can be several times too low. The layer's copies are spectators, and whatever the equation names is added to them. Every structure has that same count, which stay whole on the slab but are arranged anew, and its energy is taken against the layer alone, as its own search arranged it, which needn't be the lowest way. What is added can squeeze the spectators into the rest of a small cell, which can cost more than on a wide face at this coverage. Only a metal atom that is added, bare or in a complex, may bond to spectators, and not if one of its ligands is their like. Any other bond to one counts as another species, and so as another step. Whether such a layer would form, or last at a process's temperature, isn't tested here.", "the_layer_alone_in_rev-vdW-DF2": {"copies_by_their_bonds": {"H to 3 Rh": 8}}, "known_errors": ["Against 9 binding energies of H, O and small molecules on Ru, Rh and Ir, derived from measurements, the mean absolute error was 0.33 eV (29% of the mean size) in rev-vdW-DF2, 0.49 (43%) in r²SCAN+rVV10, 0.33 (29%) in optB88-vdW and 0.29 (25%) in RPBE. In rev-vdW-DF2, all of them were too strong. RPBE's error is mostly that of NH₃ and two alkanes, which it binds too weakly or not at all. In rev-vdW-DF2, 7 differences between them of over 0.2 eV (0.61 on average) were 25% off, and 100% had the right sign. So rev-vdW-DF2 missed our pass mark (0.2 eV and 25%, with differences under 50% off and 85% right in sign). Trends between faces are barely tested. No measured case had a halogen, a precursor or a large ligand, or was on Mo or a compound.", "In all 26 whole reactions that were checked against tabulated enthalpies (of metal halides, carbonyls and RuO₄), all four methods put the way from the gaseous precursor to the film too far uphill, by a mean 1.6 to 1.9 eV a molecule (47% to 57% of the mean size). Their spread doesn't show this error, and how it's shared among the steps is unknown.", "That check is of clean faces. Among spectators only two values were checked, water's binding among O on Ru and CO's barrier to burning among O on Rh (with 0.44 of a layer, against the measured 0.5), and the mean absolute error was 0.18 eV (20% of the mean size) in rev-vdW-DF2, 0.33 (37%) in r²SCAN+rVV10, 0.18 (21%) in optB88-vdW and 0.27 (30%) in RPBE. These are too few for a pass.", "A lower arrangement may exist. A fragment that is no step's reactant has seldom had such a start.", "Of 161 random states and tops on covered faces, a search twice as long from another seed found one lower by over 0.1 eV for 29 (18%), by 1.12 eV at most, and only a higher one for 25. It found one for 1 of the 2 that had none.", "In 14 random cases with no spin in the narrower cells, VASP's r²SCAN+rVV10 gave the saddles' heights over their two ends within 0.008 eV of this program's on average (1.0% of their mean size), and 0.04 eV at worst."], "search": "The learned potential PET-MAD relaxed 56 starts, and then 32 changes to the lowest. The starts brought the free molecule down onto the layer or into a hole in it, or took its poses from the clean face, so a lower form may lie behind a barrier. One more had DFT's state on the clean face, held while the spectators settled. Some were set aside, as it broke up (3 starts). Another learned potential relaxed the lowest again. DFT relaxed 6 of the proposed structures.", "reaction": "Rh(CH2CHCH2)3(g) → Rh(CH2CHCH2)3*", "its_energy_eV": {"covered": {"rev-vdW-DF2": -2.79, "r²SCAN+rVV10": -3.33, "optB88-vdW": -2.76, "RPBE": -0.07, "range": "3.26 eV, 146% of their mean size (0.57 eV without RPBE)", "signs": "agree"}, "clean": {"rev-vdW-DF2": -2.86, "r²SCAN+rVV10": -3.39, "optB88-vdW": -2.84, "RPBE": -0.22}}, "rise_from_the_clean_face_eV": {"rev-vdW-DF2": 0.08, "r²SCAN+rVV10": 0.05, "optB88-vdW": 0.08, "RPBE": 0.15, "range": "0.10 eV, of values near zero (0.03 eV without RPBE)", "signs": "agree"}, "in_rev-vdW-DF2": {"bonded": "Rh to 3 Rh; C to 1 Rh (×3); C to 2 Rh; H to 1 Rh", "bonded_on_the_clean_face": "Rh to 3 Rh; C to 1 Rh (×3); C to 2 Rh; H to 1 Rh", "bonds_to_the_slab_Å": {"Rh1–Rh(s)": [2.61, 2.65, 2.65], "C7–Rh(s)": [2.11], "C10–Rh(s)": [2.12], "C18–Rh(s)": [2.1], "C23–Rh(s)": [2.13, 2.5], "H24–Rh(s)": [1.86]}, "own_bonds_Å": {"Rh1–C2": 2.19, "Rh1–C5": 2.29, "C2–C5": 1.41, "C5–C7": 1.47, "Rh1–C13": 2.21, "C10–C13": 1.47, "Rh1–C15": 2.14, "C13–C15": 1.42, "Rh1–C21": 2.17, "C18–C21": 1.49, "C21–C23": 1.48, "C23–H24": 1.18}, "bader_charge_e": -0.16, "bader_charges_e": {"Rh1": 0.36, "C2": -0.09, "C5": -0.06, "C7": -0.1, "C10": -0.11, "C13": -0.06, "C15": -0.09, "C18": -0.11, "C21": -0.04, "C23": -0.16}, "work_function_eV": {"the_layer_alone": 5.48, "with_it": 4.58}, "wavenumbers_cm-1": "70 76 92 114 146 160 165 188 196 215 233 246 296 336 366 381 400 406 416 426 450 495 511 532 583 622 625 702 742 765 820 869 883 883 910 920 936 946 977 980 991 993 1006 1018 1071 1112 1147 1161 1166 1208 1215 1260 1347 1354 1356 1372 1388 1399 1458 1469 2143 2839 2890 2898 2931 2976 2979 2983 2997 3005 3012 3013 3021 3092 3094", "to_the_nearest_spectators_Å": ["H11–H(l) 2.70", "H25–H(l) 3.09", "H12–H(l) 3.11"], "structure_Å": "Rh1 0.00 0.00 2.09; C2 -1.12 0.68 3.84; H3 -1.88 -0.04 4.15; H4 -0.40 0.95 4.62; C5 -1.44 1.61 2.83; H6 -0.84 2.52 2.75; C7 -2.76 1.67 2.18; H8 -3.21 2.67 2.32; H9 -3.46 0.89 2.55; C10 2.87 1.40 2.20; H11 3.14 2.44 2.43; H12 3.75 0.74 2.29; C13 1.75 0.94 3.05; H14 1.29 1.73 3.66; C15 1.59 -0.41 3.47; H16 2.27 -1.16 3.06; H17 1.18 -0.64 4.45; C18 0.03 -3.13 2.11; H19 1.06 -3.17 2.50; H20 -0.48 -4.08 2.36; C21 -0.76 -1.97 2.62; H22 -0.80 -1.90 3.72; C23 -2.04 -1.77 1.92; H24 -2.55 -2.82 1.79; H25 -2.80 -1.18 2.45; Rh(s) -1.49 -0.86 0.08; Rh(s) 1.27 -0.85 -0.02; Rh(s) -0.10 1.53 -0.07; Rh(s) -2.78 1.52 0.08; Rh(s) 2.58 1.49 0.10; Rh(s) -0.03 -3.17 0.02; Rh(s) -2.77 -3.17 -0.02; H(l) 5.31 3.08 0.95; H(l) -5.47 -1.63 0.96; H(l) 5.27 -1.62 0.96"}, "doubts": ["Some of these results are doubtful; see the notes after them."], "notes_on_the_results": {"doubts": ["On PET-MAD 8 of 64 starts of Rh(CH2CHCH2)3* on the clean face broke up, so it may split as it lands. Its state is only the lowest that stayed whole."]}, "run_times": ["a search for a fragment's layers with the learned potential PET-MAD (137 atoms): 1,607 s on 16 vCPUs (AMD EPYC).", "anneals by molecular dynamics, and relaxations with a learned potential, and not DFT (108 atoms): 67 s on one shared H100.", "relaxations with a learned potential, and not DFT, 2 runs (108 to 133 atoms): 1 to 2 s each on one shared H100.", "rev-vdW-DF2 relaxation of a slab in our DFT code, 10 runs (108 to 133 atoms): 54 to 1,369 s each on 16 vCPUs (AMD EPYC, AMD EPYC 9755, Intel Xeon).", "rev-vdW-DF2 single point on a slab in our DFT code, with a search for lower electronic states, 4 runs (108 to 133 atoms): 49 to 2,242 s each on 16 vCPUs (AMD EPYC, AMD EPYC 9755).", "a search for a fragment's poses with the learned potential PET-MAD (125 atoms): 641 s on 16 vCPUs (AMD EPYC).", "a search for a fragment's poses among spectators with the learned potential PET-MAD, 2 runs (133 atoms): 327 to 802 s each on 16 vCPUs (AMD EPYC, Intel Xeon).", "a search for spectators' places around a held fragment with the learned potential PET-MAD (133 atoms): 94 s on 16 vCPUs (AMD EPYC).", "r²SCAN+rVV10 single point on a slab in our DFT code, with a search for lower electronic states, 2 runs (108 to 133 atoms): 271 to 990 s each on 16 vCPUs (AMD EPYC, AMD EPYC 9755).", "optB88-vdW single point on a slab in our DFT code, with a search for lower electronic states, 2 runs (108 to 133 atoms): 90 to 279 s each on 16 vCPUs (AMD EPYC, AMD EPYC 9755).", "RPBE single point on a slab in our DFT code, with a search for lower electronic states, 2 runs (108 to 133 atoms): 100 to 188 s each on 16 vCPUs (AMD EPYC, AMD EPYC 9755).", "rev-vdW-DF2 force constants of an adsorbate by finite differences in our DFT code, 5 runs (133 atoms): 2,259 to 3,210 s each on 16 vCPUs (AMD EPYC 9755)."]}